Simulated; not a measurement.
{"material": "amorphous SiO₂/largely crystalline HfO₂ with an oxide layer of 50% Dy and 50% Ge", "family": "dipole layers between amorphous silica and largely crystalline hafnia", "design": {"dopant": "Ge", "codopant": "Dy", "share": 50}, "added_cations_1e14_per_cm2": {"Dy": 3.63, "Ge": 3.63}, "method": "Learned potentials made this structure. NEP89 quenched the two films, and PET-MAD relaxed them, and then, with every mass set to 25 u, melted the middle of the stack at 5000 K, held it at 3200 K for 4.5 ps, cooled it to 1400 K in 9 ps and then to 100 K, and relaxed it. r²SCAN in our DFT code at 500 eV (PAW, Γ point, dipole correction) then relaxed it for up to 12 steps, towards 0.12 eV/Å. Atoms tagged 0 stayed where the potentials put them, and those tagged 2 moved as one body. The undoped stacks' and crystalline oxides' values were calculated beforehand in our DFT code, with the same PAW files. A threshold shift is the vacuum step of a blank, which is the same stack with a layer of HfO₂, less this stack's. The learned potential is poor for open 4f shells, so it melted Y in place of Dy, and only the DFT relaxation tells the two apart. There Dy is trivalent, with its 4f electrons held in the core, so their levels are left out of the gap.", "check_against_measurements": "This method missed its check: for six elements, differences between mean shifts were 0.32 V off, where 0.25 was allowed and predicting no change gives 0.44. That supports a large change's direction, and not its size. The other quantities are unchecked. Measured with Dy alone, in other stacks: about −0.25 V from a 1 nm cap, of which an unknown share reached the interface (Van Elshocht et al., Journal of Vacuum Science and Technology B 27, 209, 2009). No measured shift was compared for Ge.", "limits": "There is no silicon channel, gate metal or fixed charge, and the layer was put at the interface by hand. The potentials have no explicit long-range electrostatics. PET-MAD's energies favour large dipoles more than r²SCAN's do, so it probably exaggerates differences between layers. The slab's free faces can set its gap. The melt's height is fixed by an assumed volume for each oxide, which the added thickness mostly repeats.", "note": "This is one small glass. Its step scatters from glass to glass by 0.6 to 1.2 V, depending on the layer, so only the mean of many is a prediction. A state's shares are as our DFT code divides it among the atoms, and another division would give other shares.", "caution": "Some of these results are doubtful; see the notes after them.", "zero_of_the_shifts": "The blank only adds HfO₂ to HfO₂, which should shift nothing, yet its vacuum step lies 0.26 ± 0.05 V from that of the stack with no layer, for an unknown cause. So the zero of these shifts is unsure by about that much, and those from the blank were mostly more negative than the measured ones. This layer's mean shift is negative from the blank and positive from the stack with no layer, so the calculation doesn't show which way it moves a threshold.", "threshold_shift_of_all_cells_V": {"mean": -0.188, "standard_error": 0.068, "cells": 127, "mean_from_the_stack_with_no_layer": 0.074}, "r2SCAN": {"vacuum_step_hafnia_less_silica_eV": 0.057, "slab_gap_eV": 3.009, "highest_filled_state_shares": {"O": 0.96, "Si": 0.0, "Hf": 0.04, "Dy": 0.0, "Ge": 0.0}, "lowest_empty_state_shares": {"O": 0.6, "Si": 0.02, "Hf": 0.11, "Dy": 0.02, "Ge": 0.26}, "threshold_shift_V": -1.347, "largest_force_left_eV_per_angstrom": 0.1, "dopants": {"Dy": {"effective_coordination_number": 5.35, "oxygen_bond_angstrom": 2.268, "share_of_its_oxygens_on_Si": 0.39, "share_of_its_oxygens_on_Hf": 0.56}, "Ge": {"effective_coordination_number": 3.92, "oxygen_bond_angstrom": 1.757, "share_of_its_oxygens_on_Si": 0.2, "share_of_its_oxygens_on_Hf": 0.67}}, "Si_O_Si_bridges": 39, "oxygens_on_one_Si": 17, "O_O_bonds": 0}, "structure_from_the_learned_potentials": {"cell_angstrom": [10.5, 10.5, 29.0], "elements": "O Si O Si O O O Si Si Si Si O O O O O O O Si O O O O O O O O Si Si O O O Si Si Si Si O O O O O Si O Si Si O O Si O O O Si Si Si O O Si O O O O O O O O O O Si Si O O Si O O O Hf Hf O O O O Hf Hf O O Hf O O O Hf Hf O Hf O O O O O O Hf Hf Hf O Hf Hf O O O O O O O O O Hf Hf Hf O O O O Hf Hf O O O Hf O O Hf O Hf Hf O Hf O O O O Hf O O O O Dy O O O O O O Ge O O Ge O O O O Ge Dy Dy O Ge O Dy", "tags": "0001110010001000011100110010001011000011000011100001111111001111101111101221112211222212211111211122221112111111111222212222221111212121221222221111111111111111111111", "positions_angstrom": [[5.39, 8.342, 5.749], [2.246, 3.444, 5.833], [2.34, 6.485, 7.817], [3.588, 8.3, 10.962], [0.782, 7.178, 12.458], [7.746, 3.802, 12.551], [1.194, 2.421, 5.115], [0.856, 8.887, 6.331], [8.952, 4.017, 9.38], [4.861, 2.137, 6.447], [2.404, 6.354, 6.188], [0.125, 1.775, 7.44], [9.65, 9.27, 10.243], [1.341, 10.381, 5.894], [5.27, 7.155, 8.065], [6.27, 3.005, 6.459], [5.158, 4.375, 8.308], [3.594, 3.484, 10.264], [0.965, 1.529, 11.356], [5.355, 7.594, 13.344], [3.773, 2.955, 5.54], [7.704, 4.504, 8.343], [3.737, 6.282, 19.436], [9.056, 3.946, 14.85], [3.962, 6.274, 5.819], [1.108, 8.76, 7.929], [2.77, 8.419, 9.6], [6.443, 4.4, 7.312], [5.823, 9.786, 6.363], [7.312, 9.922, 5.774], [8.48, 2.545, 9.913], [1.628, 7.661, 5.593], [6.709, 2.132, 16.574], [7.252, 1.682, 10.555], [0.986, 2.712, 8.42], [5.941, 8.342, 8.92], [6.418, 5.698, 6.32], [5.719, 9.681, 7.991], [0.977, 0.005, 11.856], [3.226, 6.839, 11.548], [4.353, 1.982, 7.998], [0.433, 1.247, 5.937], [5.031, 0.62, 5.889], [8.786, 10.09, 6.326], [9.081, 5.612, 14.665], [5.3, 8.112, 10.538], [3.709, 9.481, 12.009], [1.553, 7.498, 8.83], [9.752, 8.802, 6.063], [9.444, 0.815, 5.475], [1.853, 4.984, 5.498], [3.071, 3.551, 11.809], [1.666, 6.286, 11.505], [8.055, 5.225, 11.937], [10.176, 2.249, 12.081], [2.302, 2.132, 12.176], [6.257, 7.524, 11.98], [5.896, 2.409, 10.09], [0.121, 3.906, 9.068], [8.699, 10.322, 7.942], [7.516, 8.23, 9.165], [7.271, 1.421, 12.18], [7.324, 0.159, 10.031], [0.981, 6.557, 9.996], [1.288, 1.817, 9.778], [2.088, 3.343, 7.432], [1.914, 4.703, 11.85], [8.4, 9.626, 9.363], [4.724, 3.06, 9.184], [8.912, 5.117, 10.574], [8.834, 6.068, 13.099], [5.295, 6.881, 6.463], [6.667, 6.311, 17.965], [7.805, 0.578, 23.881], [7.477, 9.328, 22.067], [5.195, 7.451, 18.883], [7.313, 7.973, 16.599], [1.363, 7.619, 20.159], [10.246, 0.583, 23.83], [4.948, 9.334, 21.871], [0.026, 6.095, 15.152], [2.701, 2.543, 17.165], [1.114, 4.078, 22.356], [2.554, 4.077, 23.883], [4.995, 7.582, 23.829], [8.95, 5.828, 23.456], [10.347, 1.453, 15.037], [7.805, 4.078, 23.885], [2.227, 2.328, 22.068], [10.494, 2.124, 19.736], [9.952, 2.873, 16.526], [5.707, 1.09, 17.295], [8.752, 2.3, 13.399], [6.35, 9.083, 18.041], [2.555, 0.577, 23.882], [0.774, 2.061, 17.839], [1.293, 0.634, 20.23], [6.248, 0.592, 20.202], [7.477, 2.329, 22.069], [3.699, 5.827, 23.457], [3.7, 9.326, 23.456], [6.364, 4.079, 22.357], [3.78, 9.09, 18.528], [1.88, 5.712, 19.4], [7.512, 4.712, 18.688], [2.227, 9.328, 22.068], [5.134, 7.54, 16.404], [6.478, 7.733, 20.283], [0.891, 6.726, 17.591], [1.046, 4.043, 20.184], [3.706, 9.125, 14.97], [8.25, 1.724, 16.517], [8.998, 0.968, 19.501], [6.681, 6.046, 11.573], [5.461, 2.259, 19.578], [1.114, 0.578, 22.357], [8.951, 2.328, 23.458], [10.246, 4.083, 23.826], [10.2, 2.335, 21.872], [3.149, 6.242, 14.834], [7.805, 7.578, 23.882], [1.115, 7.578, 22.354], [8.95, 9.328, 23.457], [2.554, 7.576, 23.88], [10.199, 9.337, 21.871], [10.198, 5.837, 21.871], [4.665, 9.895, 16.753], [8.795, 7.886, 18.324], [6.485, 9.498, 15.47], [1.714, 5.515, 16.003], [2.227, 5.826, 22.068], [2.087, 9.378, 19.615], [6.364, 7.578, 22.356], [3.67, 2.374, 18.903], [6.364, 0.577, 22.356], [9.263, 3.91, 18.207], [7.477, 5.827, 22.07], [10.246, 7.583, 23.827], [6.457, 3.964, 20.172], [3.7, 2.327, 23.458], [4.949, 2.334, 21.874], [4.995, 4.082, 23.829], [4.996, 0.579, 23.828], [4.948, 5.836, 21.873], [9.943, 8.816, 12.281], [2.411, 4.696, 17.734], [7.393, 8.613, 12.208], [6.408, 2.504, 14.968], [0.838, 9.454, 18.098], [7.961, 6.387, 15.538], [3.135, 0.692, 16.546], [4.316, 7.492, 14.818], [4.277, 3.693, 12.908], [0.662, 9.403, 14.262], [9.878, 10.259, 15.026], [9.319, 9.025, 16.215], [1.206, 3.617, 15.78], [8.629, 0.05, 13.788], [6.476, 3.334, 17.702], [10.336, 8.165, 17.567], [2.535, 10.473, 13.543], [7.823, 9.598, 19.722], [3.903, 3.311, 15.709], [4.705, 2.698, 14.321], [4.524, 1.034, 13.834], [6.367, 10.216, 13.445]]}, "structure_after_r2SCAN": {"cell_angstrom": [10.5, 10.5, 29.0], "elements": "O Si O Si O O O Si Si Si Si O O O O O O O Si O O O O O O O O Si Si O O O Si Si Si Si O O O O O Si O Si Si O O Si O O O Si Si Si O O Si O O O O O O O O O O Si Si O O Si O O O Hf Hf O O O O Hf Hf O O Hf O O O Hf Hf O Hf O O O O O O Hf Hf Hf O Hf Hf O O O O O O O O O Hf Hf Hf O O O O Hf Hf O O O Hf O O Hf O Hf Hf O Hf O O O O Hf O O O O Dy O O O O O O Ge O O Ge O O O O Ge Dy Dy O Ge O Dy", "tags": "0001110010001000011100110010001011000011000011100001111111001111101111101221112211222212211111211122221112111111111222212222221111212121221222221111111111111111111111", "positions_angstrom": [[5.39, 8.342, 5.749], [2.246, 3.444, 5.833], [2.34, 6.485, 7.817], [3.589, 8.401, 10.934], [0.887, 7.349, 12.45], [7.76, 3.981, 12.43], [1.194, 2.421, 5.115], [0.856, 8.887, 6.331], [8.969, 4.048, 9.346], [4.861, 2.137, 6.447], [2.404, 6.354, 6.188], [0.125, 1.775, 7.44], [9.683, 9.289, 10.211], [1.341, 10.381, 5.894], [5.27, 7.155, 8.065], [6.27, 3.005, 6.459], [5.158, 4.375, 8.308], [3.528, 3.536, 10.173], [0.947, 1.663, 11.348], [5.436, 7.804, 13.238], [3.773, 2.955, 5.54], [7.704, 4.504, 8.343], [3.843, 6.606, 19.132], [9.115, 4.228, 14.673], [3.962, 6.274, 5.819], [1.108, 8.76, 7.929], [2.782, 8.438, 9.561], [6.443, 4.4, 7.312], [5.823, 9.786, 6.363], [7.312, 9.922, 5.774], [8.486, 2.578, 9.848], [1.628, 7.661, 5.593], [6.843, 2.441, 16.311], [7.258, 1.746, 10.496], [0.986, 2.712, 8.42], [5.941, 8.342, 8.92], [6.418, 5.698, 6.32], [5.719, 9.681, 7.991], [0.942, 0.154, 11.869], [3.278, 6.925, 11.513], [4.353, 1.982, 7.998], [0.433, 1.247, 5.937], [5.031, 0.62, 5.889], [8.786, 10.09, 6.326], [9.107, 5.88, 14.487], [5.31, 8.23, 10.51], [3.676, 9.62, 11.93], [1.553, 7.498, 8.83], [9.752, 8.802, 6.063], [9.444, 0.815, 5.475], [1.853, 4.984, 5.498], [3.07, 3.669, 11.731], [1.712, 6.399, 11.508], [8.086, 5.386, 11.802], [10.167, 2.446, 11.984], [2.3, 2.27, 12.152], [6.331, 7.666, 11.894], [5.87, 2.432, 10.066], [0.121, 3.906, 9.068], [8.699, 10.322, 7.942], [7.518, 8.249, 9.164], [7.298, 1.589, 12.113], [7.338, 0.201, 10.03], [0.981, 6.596, 10.012], [1.316, 1.841, 9.763], [2.088, 3.343, 7.432], [1.922, 4.816, 11.834], [8.406, 9.643, 9.373], [4.698, 3.073, 9.167], [8.945, 5.222, 10.454], [8.898, 6.282, 12.899], [5.295, 6.881, 6.463], [6.792, 6.658, 17.759], [7.938, 0.966, 23.581], [7.61, 9.716, 21.768], [5.295, 7.803, 18.65], [7.419, 8.266, 16.417], [1.478, 7.999, 19.871], [10.378, 0.971, 23.53], [5.081, 9.722, 21.572], [0.02, 6.404, 15.008], [2.834, 2.872, 16.897], [1.247, 4.466, 22.057], [2.687, 4.465, 23.583], [5.128, 7.971, 23.53], [9.083, 6.216, 23.157], [10.469, 1.712, 14.813], [7.938, 4.466, 23.585], [2.36, 2.716, 21.769], [10.608, 2.5, 19.459], [10.095, 3.166, 16.289], [5.817, 1.417, 16.999], [8.746, 2.5, 13.338], [6.467, 9.428, 17.802], [2.688, 0.965, 23.583], [0.925, 2.387, 17.575], [1.416, 1.015, 19.938], [6.384, 0.965, 19.903], [7.61, 2.717, 21.77], [3.832, 6.215, 23.158], [3.833, 9.714, 23.156], [6.497, 4.468, 22.058], [3.887, 9.455, 18.285], [1.982, 6.08, 19.131], [7.645, 5.04, 18.391], [2.36, 9.716, 21.768], [5.209, 7.821, 16.267], [6.606, 8.111, 20.008], [1.011, 7.071, 17.354], [1.161, 4.411, 19.896], [3.79, 9.357, 14.809], [8.38, 2.01, 16.212], [9.119, 1.341, 19.197], [6.706, 6.192, 11.441], [5.568, 2.626, 19.362], [1.246, 0.966, 22.057], [9.084, 2.717, 23.158], [10.378, 4.471, 23.527], [10.332, 2.723, 21.573], [3.228, 6.498, 14.631], [7.938, 7.966, 23.582], [1.247, 7.966, 22.055], [9.083, 9.716, 23.157], [2.687, 7.965, 23.581], [10.331, 9.725, 21.571], [10.331, 6.225, 21.571], [4.77, 10.227, 16.523], [8.918, 8.164, 18.146], [6.546, 9.758, 15.267], [1.759, 5.825, 15.771], [2.36, 6.215, 21.768], [2.191, 9.758, 19.349], [6.497, 7.966, 22.057], [3.806, 2.684, 18.614], [6.496, 0.966, 22.056], [9.405, 4.23, 17.93], [7.61, 6.215, 21.771], [10.378, 7.971, 23.528], [6.608, 4.323, 19.874], [3.832, 2.715, 23.159], [5.082, 2.722, 21.574], [5.128, 4.47, 23.53], [5.128, 0.968, 23.529], [5.081, 6.225, 21.573], [9.984, 8.936, 12.273], [2.479, 5.008, 17.467], [7.488, 8.733, 12.093], [6.559, 2.769, 14.692], [0.944, 9.806, 17.818], [7.951, 6.663, 15.292], [3.219, 1.013, 16.213], [4.399, 7.73, 14.701], [4.36, 3.857, 12.695], [0.756, 9.591, 14.244], [9.965, 10.53, 14.883], [9.358, 9.322, 16.06], [1.308, 3.926, 15.483], [8.702, 0.24, 13.651], [6.633, 3.678, 17.382], [10.438, 8.489, 17.366], [2.583, 10.7, 13.508], [7.953, 9.949, 19.463], [4.084, 3.6, 15.477], [4.841, 2.906, 14.108], [4.635, 1.235, 13.662], [6.412, 10.367, 13.255]]}, "notes_on_the_results": {"known_limit": "Where our DFT code holds a lanthanide's 4f shell in the core, it uses pslibrary's PAW files with an added f projector. That projector was set by agreement with VASP, so a repeat in VASP isn't wholly independent. "}, "run_times": ["melt and quench of 2 cells with the learned potential PET-MAD, 64 runs (166 atoms): 1,964 to 5,375 s each on 4 vCPUs (AMD EPYC, Intel Xeon).", "r²SCAN relaxation in our DFT code, 128 runs (166 atoms): 105 to 1,311 s each on 16 vCPUs (AMD EPYC, Intel Xeon).", "HSE06 single point in our DFT code, 4 runs (166 atoms): 472 to 553 s each on 16 vCPUs (AMD EPYC)."]}